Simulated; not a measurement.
{"formula": "Zr2RuSi2", "space_group": "C2/m", "property": "relaxed structure and formation energy", "method": {"name": "r²SCAN", "program": "dft", "known_error": "On alloys and other crystals with few anions or none in our tests, it missed measured formation enthalpies by 0.05 eV per atom and volumes by 1.5% on average. Its competing phases and elements may have used any of our builds. Put on one zero, their energies agreed within 0.13 meV per atom in nine of ten, but about one magnetic run in fifty ended in another state."}, "notes": ["A learned potential took the relaxation's first steps, and DFT finished it. No distortion of lower symmetry was looked for, except any that an order of spins or orbitals brings, so the crystal may be unstable against one.", "The hull is built from a list of measured and predicted phases of these elements, in the same method. Most of those were relaxed by a learned potential and then loosely by DFT, which in a few left the potential's cell as it was.", "In our tests the cohesive energies of 22 transition metals missed by 0.4 eV per atom on average, and a compound carries its elements' errors in proportion.", "The states at the Fermi level are averaged over about 0.1 eV.", "A label such as Zr1 counts that element's sites, in the structure's order.", "The formation energy is relative to ω-Zr (lower in r²SCAN than its usual form), hcp Ru and diamond Si.", "Our list of phases has no other structure of this formula, so none was compared."], "values": {"formation_energy_eV_per_atom": -0.972, "energy_above_hull_meV_per_atom": 19, "cohesive_energy_eV_per_atom": 6.37, "band_gap_eV": 0.0, "states_at_fermi_level_per_eV_per_atom": 0.4, "unenhanced_sommerfeld_coefficient_mJ_per_K2_per_mol_of_atoms": 0.95, "density_g_per_cm3": 6.65, "volume_Å3_per_atom": 16.95, "magnetic_order": "none", "dimensions_of_bonding": 3, "is_polar": false, "nearest_neighbours_Å": {"Ru–Si": 2.34, "Zr–Si": 2.74}, "neighbours": {"Zr1": "6 Si (2 at 2.74, 2 at 2.88 and 2 at 2.93 Å), 4 Ru (2 at 2.91, 1 at 2.94 and 1 at 3.00 Å) and 5 Zr (1 at 3.37, 3 at 3.46 and 1 at 3.54 Å) [1 more Si at 3.29 Å]", "Zr2": "6 Si (1 at 2.77, 2 at 2.82 and 3 at 2.92 Å), 2 Ru at 3.17 Å and 7 Zr at 3.28 to 3.54 Å", "Ru": "4 Si (2 at 2.34, 1 at 2.40 and 1 at 2.47 Å), 6 Zr at 2.91 to 3.17 Å and 2 Ru at 2.99 Å", "Si1": "3 Ru (2 at 2.34 and 1 at 2.40 Å), 1 Si at 2.51 Å and 5 Zr (1 at 2.77, 2 at 2.88 and 2 at 2.93 Å)", "Si2": "1 Ru at 2.47 Å, 1 Si at 2.48 Å and 7 Zr (2 at 2.74, 2 at 2.82 and 3 at 2.92 Å)"}, "lowest_mixture_of_other_formulas": [{"formula": "ZrRuSi", "space_group": "Ima2", "share_of_atoms": 0.6, "formation_energy_eV_per_atom": -0.999, "structure_is_by_analogy": true}, {"formula": "ZrSi", "space_group": "Cmcm", "share_of_atoms": 0.4, "formation_energy_eV_per_atom": -0.98, "structure_is_from": "the Materials Project"}], "energy_above_that_mixture_meV_per_atom": 19}, "structure": {"cell": {"a": 10.059, "b": 4.011, "c": 9.551, "beta": 118.36}, "sites": [["Zr", "4i", 0.0049, 0, 0.1787], ["Zr", "4i", 0.1849, 0, 0.5997], ["Ru", "4i", 0.2763, 0, 0.1265], ["Si", "4i", 0.3585, 0, 0.9282], ["Si", "4i", 0.4845, 0, 0.6215]], "relaxed_in": "r²SCAN", "before_relaxation": {"source": "a calculated one from the Alexandria database", "space_group": "C2/m", "cell": {"a": 10.109, "b": 4.02, "c": 9.573, "beta": 118.29}, "sites": [["Zr", "4i", 0.0061, 0, 0.1794], ["Zr", "4i", 0.1851, 0, 0.5997], ["Ru", "4i", 0.2767, 0, 0.1274], ["Si", "4i", 0.3592, 0, 0.928], ["Si", "4i", 0.4837, 0, 0.6209]]}}, "notes_on_the_results": {"notes": ["The ZrRuSi in the mixture lies 10 meV per atom below a measured form, which is in space group P-62m (COD 1527597).", "The relaxed crystal is itself among the listed phases, one from Alexandria.", "No lower state came from starting with parallel or opposed spins."]}, "run_times": {"relaxation_and_ground_state": ["The learned potential PET-MAD, first guess at the structure, which DFT may not use (10 atoms): 19 s on 4 vCPUs (AMD EPYC).", "r²SCAN single point, 4 runs (10 atoms): from 12 s (64 k-points, spin-polarised) to 15 s (240 k-points, light settings) on 4 vCPUs (AMD EPYC), summing to 51 s.", "r²SCAN single point, 9 runs: from 8 s (10 atoms, 225 k-points, spin-polarised, light settings) to 23 s (20 atoms, 120 k-points, spin-polarised, light settings) on 16 vCPUs (AMD EPYC), summing to 2.0 min.", "r²SCAN relaxation (10 atoms, 240 k-points, 6 steps): 10 s on 16 vCPUs (AMD EPYC).", "r²SCAN single point with band energies (10 atoms, 288 k-points, bands at 348 k-points): 12 s on 16 vCPUs (AMD EPYC).", "Together these used 43 vCPU-minutes."]}}